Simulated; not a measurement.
{"formula": "DyCo(CN)6", "space_group": "P6_3/mmc", "property": "refractive index and optical absorption", "method": {"name": "r²SCAN by independent particles, moved to HSE06's gap, without excitons, local fields, phonons or spin–orbit coupling", "program": "our DFT code"}, "notes": ["The 4f electrons of Dy are held in the core, so every transition from or to them is missing, and the real crystal can absorb light below these onsets.", "The onsets share the error of HSE06's gap. In our tests on eight compounds of Cr, Fe, Co or Ni without moments, HSE06's gap was always wider than the measured one, by 0.5 to 2.3 eV, about as much as it lay above plain r²SCAN's.", "The remaining notes are on the crystal's structure and ground state.", "Dy is calculated as trivalent, with its 4f electrons held in the core, so their moment and levels are left out. Its PAW file is pslibrary's, regenerated with an added f projector that was set by agreement with VASP.", "The gap in r²SCAN is usually too narrow, but the 4f levels that are left out, above all Pr's and Tb's, can really lie inside a wide gap, and make the real one narrower still.", "r²SCAN puts the magnetic metals Cr, Fe and Co too low in energy beside many of their compounds, so this crystal's energy above the hull may be too high."], "caution": "Some of these results are doubtful; see the notes after them.", "structure": {"cell": {"a": 7.413, "c": 12.983}, "sites": [["Dy", "2c", "1/3", "2/3", 0.25], ["Co", "2a", 0, 0, 0], ["C", "12k", 0.1183, 0.2366, 0.0834], ["N", "12k", 0.191, 0.382, 0.1362]], "relaxed_in": "r²SCAN", "starting_structure": "a measured one from the Crystallography Open Database"}, "values": {"refractive_index_at_long_wavelengths": 1.56, "electronic_permittivity": 2.44, "refractive_index_at_589_nm": 1.58, "refractive_index_at_589_nm_by_polarisation": {"across c": 1.57, "along c": 1.6}, "birefringence_at_long_wavelengths": 0.024, "birefringence_at_589_nm": 0.026, "abbe_number": 38, "onset_of_direct_absorption_at_1_per_μm_eV": 6.39, "onset_above_band_gap_eV": 0.29, "onset_of_direct_absorption_at_10_per_μm_eV": 6.56, "direct_absorption_at_589_nm_per_μm": 0, "efficiency_of_an_ideal_solar_cell_0.5_μm_thick_by_direct_absorption_percent": 0.0}, "ground_state": {"method": "r²SCAN", "program": "our DFT code", "energy_above_hull_meV_per_atom": 237, "magnetic_order_without_4f_moments": "none"}, "notes_on_the_results": {"notes": ["The shift to HSE06's gap, of 1.38 eV, is probably set by d or f levels. It would then be false for the other transitions, and this spectrum far from the real one.", "Every transition is moved up by 1.38 eV, which makes the least direct gap 6.26 eV, as in HSE06. The band gap in HSE06 is 6.11 eV, and without phonons nothing is absorbed between the two.", "The transition across r²SCAN's least direct gap, at Γ, is forbidden or nearly so: its Kane energy 2|p|²/m is under 0.01 eV. The first transition at that point whose mean Kane energy is 1 eV or more lies 0.38 eV higher.", "The polarisations' onsets lie close together: their spread, from where one reaches 1 per μm to where all do, is 0.02 eV.", "Up to 13 eV, the mean ε₂, smoothed, has peaks of 4.0 at 7.3 eV, 3.7 at 8.2 eV, 5.7 at 9.1 eV and 1.5 at 11.6 eV.", "If this gap lies between the filled and the empty d levels of Co, HSE06 may overstate it, since in pyrite it sets such levels over 1 eV farther apart than GW does (Zhang and Jiang, 2021, Front. Chem. 9, 747972). The onsets would then be too high, and the index too low."], "on_the_method": {"known_error": "In our test on pyrite, in which so large a shift was set by d levels, this method put the edge of absorption over 1 eV too high."}}, "run_times": {"this_property": ["Our DFT code, HSE06 single point with band energies (28 atoms, 18 k-points, bands at 2 k-points): 2.4 min on 16 vCPUs (AMD EPYC).", "Our DFT code, r²SCAN single point with independent-particle optics, 2 runs (28 atoms, 48 k-points): 39 s (1 k-point for the optics, 87 empty bands) and 11 min (136 empty bands) on 4 vCPUs (AMD EPYC).", "Together these used 83 vCPU-minutes."]}}